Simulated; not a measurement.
{"formula": "Sr2Rh3Ge2", "space_group": "Pmma", "property": "electric field gradients and quadrupole couplings", "method": {"name": "r²SCAN", "program": "dft", "known_error": "In our tests on 74 crystals, 83 quadrupole couplings of various elements lay typically 10% from the measured ones, and within 25% four times in five, though small ones can be far off."}, "notes": ["The gradients are for atoms at rest. Vzz is the tensor's principal value of largest size. A coupling is the size of eQVzz/h, for the isotope's tabulated quadrupole moment Q (Stone, IAEA, INDC(NDS)-0833, 2021). A site's number counts its element's sites in the structure's order."], "caution": "Some of these results are doubtful; see the notes after them.", "structure": {"cell": {"a": 10.074, "b": 4.111, "c": 7.345}, "sites": [["Sr", "2a", 0, 0, 0], ["Sr", "2f", 0.25, 0.5, 0.3469], ["Rh", "2e", 0.25, 0, 0.6925], ["Rh", "4j", 0.0613, 0.5, 0.6691], ["Ge", "2c", 0, 0, 0.5], ["Ge", "2f", 0.25, 0.5, 0.8778]], "relaxed_in": "r²SCAN", "starting_structure": "a calculated one, made by putting other elements into a structure from the Materials Project or the Crystallography Open Database and relaxing it with the learned potential PET-OMat"}, "values": {"sites": {"Sr1": {"Vzz_1e21_V_per_m2": -10.4, "asymmetry": 0.79, "isotope": "87Sr", "quadrupole_coupling_size_MHz": 76.5, "highest_NQR_line_MHz": 12.1}, "Sr2": {"Vzz_1e21_V_per_m2": 10.3, "asymmetry": 0.54, "isotope": "87Sr", "quadrupole_coupling_size_MHz": 76.1, "highest_NQR_line_MHz": 12.4}, "Rh1": {"Vzz_1e21_V_per_m2": 8.65, "asymmetry": 0.39}, "Rh2": {"Vzz_1e21_V_per_m2": 9.21, "asymmetry": 0.61}, "Ge1": {"Vzz_1e21_V_per_m2": 14.7, "asymmetry": 0.64, "Vzz_axis": "at 82° to its shortest bond (to Rh)", "isotope": "73Ge", "quadrupole_coupling_size_MHz": 69.5, "highest_NQR_line_MHz": 11.2}, "Ge2": {"Vzz_1e21_V_per_m2": 5.56, "asymmetry": 0.3, "Vzz_axis": "along b", "isotope": "73Ge", "quadrupole_coupling_size_MHz": 26.4, "highest_NQR_line_MHz": 4.36}}}, "ground_state": {"method": "r²SCAN", "program": "dft", "energy_above_hull_meV_per_atom": 70, "magnetic_order": "none"}, "notes_on_the_results": {"notes": ["By Löwdin's projections, Ge1's p orbital along the axis of Vzz holds 0.87 electrons, and the two across it 1.01 each on average; Ge2's p orbital along the axis of Vzz holds 0.86 electrons, and the two across it 1.02 each on average. These counts move charge from anions to cations, so they compare only between sites with like neighbours, and to about 0.03 electron. In our tests an imbalance of under 0.2 electron followed the gradient poorly.", "At Sr1, Sr2, Rh1 and Rh2, a coarser mesh of k-points may change the gradient by up to a quarter, or by 0.04 × 10²¹ V/m² where it is small."]}, "run_times": {"this_property": ["r²SCAN single point with electric field gradients, 2 runs (14 atoms): 7 s (320 k-points) and 14 s (630 k-points) on 16 vCPUs (AMD EPYC).", "r²SCAN single point (14 atoms, 320 k-points): 25 s on 16 vCPUs (Intel Xeon).", "Together these used 12 vCPU-minutes."]}}